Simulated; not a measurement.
{"formula": "Y2NiGa3", "space_group": "Pmm2", "property": "Bader charges", "method": {"name": "r²SCAN, with Bader's analysis of the density", "program": "our DFT code", "known_error": "In our tests on over 100 crystals, our DFT code's and VASP's mean charges of an element differed by 0.01 e in the median, and by about 0.3 e at most, in perchlorates, where our DFT code's match a calculation with all the electrons."}, "notes": ["Sites are numbered by element in the order of the structure's list, and are given only where an element's atoms differ by 0.05 e or more.", "A Bader charge is not an oxidation state: in a salt it's usually smaller, and in an alloy it also counts how the atoms share the space.", "Our own script averages the atoms' charges, and gives any maximum of the density on a bond between two like atoms of a non-metal or metalloid to those atoms.", "Electrons between the atoms, as in an electride, count as an atom's unless the density has a maximum there."], "caution": "The crystal's structure or ground state is in some doubt; see the notes after the results.", "values": {"mean_charges_e": {"Y": 1.65, "Ni": -0.95, "Ga": -0.78}, "charges_of_unlike_sites_e": {"Ga1": -0.73, "Ga2": -0.8, "Ga3": -0.82}, "mean_basin_volumes_Å3": {"Y": 15.8, "Ni": 19.2, "Ga": 22.0}}, "structure": {"cell": {"a": 3.675, "b": 4.265, "c": 7.45}, "sites": [["Y", "1a", 0, 0, 0], ["Y", "1b", 0, 0.5, 0.4682], ["Ni", "1c", 0.5, 0, 0.3116], ["Ga", "1c", 0.5, 0, 0.6358], ["Ga", "1d", 0.5, 0.5, 0.1568], ["Ga", "1d", 0.5, 0.5, 0.8173]], "relaxed_in": "r²SCAN", "starting_structure": "a calculated one from the Alexandria database"}, "ground_state": {"method": "r²SCAN", "program": "our DFT code", "energy_above_hull_meV_per_atom": 34, "magnetic_order": "none"}, "notes_on_the_results": {"notes": ["The remaining notes are on the crystal's structure and ground state.", "The crystal lies 34 meV per atom above another structure of this formula, one built by analogy with a form of Lu₂CoGa₃, in space group P6_3/mmc."]}, "run_times": {"this_property": ["Our DFT code, r²SCAN single point with Bader charges (6 atoms, 792 k-points): 50 s on 4 vCPUs (Intel Xeon)."]}}